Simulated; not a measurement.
{"formula": "La2Pt5Ga3", "space_group": "Ibam", "property": "electric field gradients and quadrupole couplings", "method": {"name": "r²SCAN", "program": "dft", "known_error": "These runs use's own PAW data, which differ from the ground state's."}, "notes": ["The gradients are for atoms at rest. Vzz is the tensor's principal value of largest size. A coupling is the size of eQVzz/h, for the isotope's tabulated quadrupole moment Q (Stone, IAEA, INDC(NDS)-0833, 2021). A site's number counts its element's sites in the structure's order.", "Spin–orbit coupling is left out, which can move the gradients at and beside Pt. In our tests it moved some heavy elements' by next to nothing, and Bi's in Bi₂Se₃ by over half."], "caution": "Some of these results are doubtful; see the notes after them.", "structure": {"cell": {"a": 10.004, "b": 13.329, "c": 5.864}, "sites": [["La", "8j", 0.232, 0.3635, 0], ["Pt", "4a", 0, 0, 0.25], ["Pt", "8g", 0, 0.2185, 0.25], ["Pt", "8j", 0.1138, 0.6286, 0], ["Ga", "4b", 0.5, 0, 0.25], ["Ga", "8j", 0.1432, 0.1078, 0]], "relaxed_in": "r²SCAN", "starting_structure": "a calculated one from the Alexandria database"}, "values": {"sites": {"La": {"Vzz_1e21_V_per_m2": 7.01, "asymmetry": 0.38, "isotope": "139La", "quadrupole_coupling_size_MHz": 34.9, "highest_NQR_line_MHz": 7.38}, "Pt1": {"Vzz_1e21_V_per_m2": 9.65, "asymmetry": 0.51, "Vzz_axis": "along a"}, "Pt2": {"Vzz_1e21_V_per_m2": 19.8, "asymmetry": 0.08, "Vzz_axis": "at 49° to its shortest bond (to Ga)"}, "Pt3": {"Vzz_1e21_V_per_m2": -16.7, "asymmetry": 0.54, "Vzz_axis": "at 43° to its shortest bond (to Ga)"}, "Ga1": {"Vzz_1e21_V_per_m2": -2.49, "asymmetry": 0.24, "isotope": "69Ga", "quadrupole_coupling_size_MHz": 10.3, "highest_NQR_line_MHz": 5.2}, "Ga2": {"Vzz_1e21_V_per_m2": -6.26, "asymmetry": 0.31, "isotope": "69Ga", "quadrupole_coupling_size_MHz": 25.9, "highest_NQR_line_MHz": 13.2}}}, "ground_state": {"method": "r²SCAN", "program": "dft", "energy_above_hull_meV_per_atom": 19, "magnetic_order": "none"}, "notes_on_the_results": {"notes": ["By Löwdin's projections in the DFT code, Pt1's d orbitals hold 9.00 electrons, and dxy + dx²−y² − (dxz + dyz)/2 − dz² is −0.06, with z along the axis of Vzz; Pt2's d orbitals hold 9.00 electrons, and dxy + dx²−y² − (dxz + dyz)/2 − dz² is −0.02, with z along the axis of Vzz; Pt3's d orbitals hold 8.99 electrons, and dxy + dx²−y² − (dxz + dyz)/2 − dz² is 0.00, with z along the axis of Vzz. These counts move charge from anions to cations, so they compare only between sites with like neighbours, and to about 0.03 electron. A positive imbalance makes Vzz more positive, but uneven p orbitals, which aren't counted, often outweigh it.", "The gradient at Pt1, Pt2 and Pt3 is what is left of large parts that cancel.", "At La, Ga1 and Ga2, a coarser mesh of k-points may change the gradient by up to a quarter, or by 0.04 × 10²¹ V/m² where it is small.", "We haven't compared a gradient at Pt1, Pt2 and Pt3 with measurement, so the known error doesn't cover it."]}, "run_times": {"this_property": ["r²SCAN single point with electric field gradients (20 atoms, 540 k-points): 79 s on 16 vCPUs (Intel Xeon).", "r²SCAN single point with electric field gradients on a coarser k-mesh as a check (20 atoms, 288 k-points): 1.7 min on 4 vCPUs (Intel Xeon).", "r²SCAN single point (20 atoms, 288 k-points): 33 s on 16 vCPUs (AMD EPYC).", "Together these used 37 vCPU-minutes."]}}